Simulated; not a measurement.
{"formula": "SmPtP", "space_group": "P-6m2", "property": "optical response and colour of a metal", "method": {"name": "r²SCAN", "program": "our DFT code", "known_error": "In our tests on 21 metals, its reflectance near 633 nm missed the measured one by 4 percentage points in the median, but by 19 to 28 in copper, TiN and AuAl₂, and in an earlier test by 38 in VN."}, "notes": ["The spectrum is that of independent particles, without local fields or spin–orbit coupling. The free electrons' damping isn't calculated, but taken as 0.1 eV. The transitions between bands are smeared by 0.1 eV, and their lifetimes, which would smooth peaks and dips, are left out.", "A reflectance is a flat surface's at normal incidence, and the colour is that of its mirror reflection in daylight. They and ε are means over polarisations. The film is free-standing and has that mean ε, and the sunlight is AM1.5G. The sphere is far smaller than the wavelength, and a value for a range is a mean over photon energy.", "The 4f electrons of Sm are held in the core, so every transition from or to them is missing.", "The lowest plasmon is taken as the first energy at which ε₁ rises through zero with an ε₂ under 2, or under 5 if that zero is sharp. The strongest peak of energy loss can lie far higher. Over 8 eV ε₁ often grazes zero, so the plasmon can be many eV wide, and another zero could have counted. Its energy hasn't been tested against measurement.", "The remaining notes are on the crystal's structure and ground state.", "Sm is calculated as trivalent, with its 4f electrons held in the core, so their moment and levels are left out. Its PAW file is pslibrary's, regenerated with an added f projector that was set by agreement with VASP.", "The ground state's values with spin–orbit coupling are our DFT code's without it, plus the changes that VASP finds in r²SCAN, since our DFT code can't add it with our PAW files that hold 4f electrons in the core."], "values": {"unscreened_plasma_energy_of_free_electrons_eV": 3.87, "least_unscreened_plasma_energy_over_polarisations_eV": 3.68, "polarisation_of_plasmon_and_onset": "none, as they are those of the mean ε", "lowest_plasmon_eV": 15.45, "interband_onset_eV": null, "reflectance_percent": {"450 nm": 34, "550 nm": 42, "633 nm": 45, "650 nm": 46}, "permittivity_at_633_nm": {"ε1": 2.6, "ε2": 13}, "interband_ε2": {"0.5 eV": 15, "0.75 eV": 20, "1 eV": 12, "1.25 eV": 7.9, "1.5 eV": 18, "2 eV": 12, "3 eV": 9.4, "5 eV": 10}, "colour_CIELAB": {"L*": 70, "a*": 0, "b*": 9, "C*": 9}, "sunlight_absorbed_by_an_opaque_piece_percent": 55, "daylight_through_a_10_nm_film_percent": 37, "width_of_hyperbolic_range_eV": 0.0, "absorption_of_a_small_sphere_in_water_um2_per_um3": {"400 to 700 nm": 16, "700 to 1350 nm": 5.8}, "mean_interband_ε2_from_800_to_2500_nm": 14}, "structure": {"cell": {"a": 4.141, "c": 3.998}, "sites": [["Sm", "1a", 0, 0, 0], ["Pt", "1d", "1/3", "2/3", 0.5], ["P", "1f", "2/3", "1/3", 0.5]], "relaxed_in": "r²SCAN", "starting_structure": "a calculated one from the Materials Project"}, "ground_state": {"method": "r²SCAN", "program": "our DFT code", "energy_above_hull_meV_per_atom": 0, "magnetic_order_without_4f_moments": "none"}, "notes_on_the_results": {"notes": ["The free electrons' plasma energy is 3.87 eV (4.0 across c and 3.7 along c). The mean ε₁ first rises through zero at 1.11 eV, but with an ε₂ of 8.7 that is too damped to count as a plasmon. The lowest zero that is sharp, or has little loss, is the plasmon at 15.45 eV. By axis, the lowest plasmons are: none under 8 eV (a zero at 1.14 eV is too damped) across c and 0.94 eV along c.", "Up to 8 eV, the mean ε₂ of the transitions between bands has local peaks of 21 at 0.8 eV, 20 at 1.6 eV and 11 at 4.7 eV. It is already over 1 at 0.3 eV, the lowest energy that is looked at, so no onset is given. A clear window, in which it stays under 1 just above the plasmon, is looked for only where the plasmon lies under 5 eV.", "At 633 nm, by axis, ε is −0.93 + 14i across c and 9.6 + 10i along c. Depending on the polarisation, it reflects 49% across c and 37% along c, a contrast of 12 points.", "Between 0.5 and 5 eV, a small sphere of it in water absorbs with its most prominent peak at 0.86 eV, where its cross-section for each volume is 14 μm² per μm³ and ε is −3.4 + 2.6i for the polarisation that absorbs most. By 5 eV that cross-section has risen further, to 40. The sphere's plasmon needs ε₁ near −3.5 and a small ε₂.", "From 5.17 eV to 6.03 eV, ε₁ is negative for one polarisation and positive for another, and that is the widest of several such stretches. But to count as hyperbolic it has to be larger in size than ε₂ in both, and no such range is 0.05 eV wide. Within that stretch it comes nearest at 5.64 eV, where ε is −1.2 + 8.4i across c and 2.8 + 6.6i along c."]}, "run_times": {"this_property": ["Our DFT code, r²SCAN single point with independent-particle optics (3 atoms, 11×11×11 k-mesh, 28 empty bands): 3.8 min on 4 vCPUs (AMD EPYC)."]}}